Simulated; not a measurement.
{"formula": "Cu4CdZnSn2S8", "space_group": "P-42m", "property": "point defect", "of": {"defect": "Zn on Cu's site"}, "method": {"name": "r²SCAN supercell at one k-point, searched from several starting structures in PBEsol, corrected for its size, and set against HSE06's band edges", "program": "VASP 6.6.1, with our DFT code for the band edges and the permittivity, and pydefect 0.10.1 for the correction"}, "notes": ["Only the nearest neighbours are listed, so longer bonds may be left out.", "The remaining notes are on the crystal's structure and ground state.", "r²SCAN puts Cu's and Ag's filled d levels too high, so such a compound's gap is typically 0.6 to 1.1 eV too narrow, and can close."], "caution": "Some of these results are doubtful; see the notes after them.", "values": {"host_band_gap_eV": 1.14, "stable_charges": [1, 0], "transition_levels": [{"charges": "+1/0", "above_valence_band_eV": 1.12, "below_conduction_band_eV": 0.01, "kind": "shallow donor"}], "formation_energy_with_fermi_level_at_valence_band_top_eV": {"+1": -0.25, "0": 0.87, "-1": 2.42}, "formation_energy_with_fermi_level_in_mid_gap_eV": 0.32, "growth_for_these_energies": {"favours_the_defect": "most", "chemical_potentials_from_elements_at_0_K_eV": {"Zn": -1.13, "Cu": 0.0}, "in_equilibrium_with": ["the phases into which the crystal would decompose, in its place", "solid SnS from the Materials Project", "solid ZnS from the Materials Project", "solid Cu₃SnS₄ from Alexandria"]}}, "structure": {"cell": {"a": 5.488, "c": 10.894}, "sites": [["Cu", "4m", 0, 0.5, 0.256], ["Cd", "1a", 0, 0, 0], ["Zn", "1b", 0.5, 0.5, 0.5], ["Sn", "1c", 0, 0, 0.5], ["Sn", "1d", 0.5, 0.5, 0], ["S", "4n", 0.2569, 0.2569, 0.142], ["S", "4n", 0.2558, 0.2558, 0.6303]], "relaxed_in": "r²SCAN", "starting_structure": "a calculated one from the Materials Project"}, "ground_state": {"method": "r²SCAN", "program": "our DFT code", "energy_above_hull_meV_per_atom": 10, "magnetic_order": "none"}, "notes_on_the_results": {"notes": ["Charges from +1 to −1 were calculated, in a supercell of 64 atoms whose images lie 11.0 Å apart. There, at one mean-value k-point, away from Γ, VASP relaxed eleven defect structures with PBEsol, and then, with r²SCAN, the best at each charge that the defect held. A relaxation stops, often at its first step in the second functional, once it is predicted to gain under 4 meV more in the first or 8 meV in the second, and that gain is counted. One that runs out of steps may have up to 50 meV left. The size correction (after Kumagai and Oba) uses a static permittivity of 11.0 to 11.5 by axis, from our DFT code's perturbation theory with r²SCAN. That functional gives this crystal a direct gap of only 0.31 eV, so the permittivity is a rough one, from a coarse k-mesh that avoids the points of high symmetry.", "Aligned by the mean electrostatic potential, HSE06's valence-band top lies 0.68 eV below r²SCAN's, and its conduction-band bottom 0.12 eV above r²SCAN's, whose gap is 0.33 eV with the supercell's settings. These values leave out spin–orbit coupling, which narrows the ground state's gap by 0.02 eV. Unless it is said below, a deep level stays put while those edges move, so its depth changes by that edge's shift.", "The level (+1/0) is shallow: no deeper state of its electron was found by a search that began in PBEsol, and a hydrogen-like model with a calculated band mass of 0.13 free-electron masses binds it by roughly 0.014 eV. No negative state was found to be stable in the gap (though the crossing (+1/−1) lies only 0.20 eV inside the conduction band).", "At a charge of +1, it has 4 S at 2.36 Å, where Cu had 4 S at 2.30 Å.", "At a charge of −1 it or the atoms near it can rearrange, but the best such structure that was found misses being stable by 0.42 eV where it comes nearest: it has 4 S at 2.30 to 2.36 Å, where Cu had 4 S at 2.30 Å, and one S atom has moved 1.1 Å towards the defect's site.", "These energies put the crystal 10 meV per atom above its competing phases of other formulas, which is within the functional's error, so it is taken as level with them, which narrows the chemical potentials' range or fixes them.", "At a charge of −1 the extra electrons spread widely from each of the search's usual starting structures that settled in PBEsol, whose conduction band lies too low. So four distorted starting structures were relaxed again at a k-point where that band lies 0.30 eV higher. The lowest structure that kept those electrons localised was relaxed in r²SCAN at the usual k-point, and kept them there too.", "With the Fermi level less than 0.25 eV above the valence-band top its energy is below zero, so it would form until it had pushed the Fermi level back."], "on_the_method": {"known_error": "This sort of defect wasn't checked systematically, but donors' levels deeper than 0.1 eV were 0.4 eV from measured ones on average, and anion vacancies' 0.6 eV; formation energies were 0.5 eV off for Schottky and Frenkel pairs, nearly all in halides, and a like calculation of neutral oxygen vacancies was 0.8 eV off."}}, "run_times": {"this_property": ["Our DFT code, r²SCAN single point (16 atoms, 36 k-points): 11 s on 4 vCPUs (Intel Xeon).", "Our DFT code, HSE06 single point with band energies (16 atoms, 75 k-points, bands at 4 k-points): 4.2 min on 16 vCPUs (Intel Xeon).", "Our DFT code, r²SCAN single point with band energies (16 atoms, 64 k-points, bands at 4 k-points): 12 s on 4 vCPUs (Intel Xeon).", "Our DFT code, r²SCAN DFPT permittivity and Born charges with their ground state (16 atoms, 32 k-points): 3.0 min on 16 vCPUs (Intel Xeon).", "Our DFT code, r²SCAN DFPT Γ-point phonons with their ground state (16 atoms, 32 k-points): 17 min on 16 vCPUs (Intel Xeon).", "pydefect, finite-size charge corrections, 12 runs: 2 to 4 s each on 4 vCPUs (AMD EPYC), summing to 36 s.", "Its runs, timed or not, include those on the perfect crystal, and any on an element, but not those behind its hull of competing phases."]}}